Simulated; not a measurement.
{"formula": "TiMn2Fe", "space_group": "F-43m", "property": "magnetic ground state among collinear orders", "method": {"name": "r²SCAN", "program": "dft", "known_error": "On metals of V to Ni other than oxides and halides in our tests, it told rightly whether a magnet has a net moment or is an antiferromagnet in 82 of 96, made strong magnets' net moments 14% too large on average, and gave moments to 13 of 22 that have no magnetic order. Its competing phases and elements may have used any of our builds. Put on one zero, their energies agreed within 0.13 meV per atom in nine of ten, but about one magnetic run in fifty ended in another state."}, "notes": ["The moments are spins alone, and a site's is that within a sphere whose radius is about 0.4 of its atom's shortest bond.", "A label such as Mn1 counts that element's sites, in the structure's order.", "Moments that are too large can reverse the polarisation's sign, as they do in iron.", "r²SCAN puts the magnetic metals Cr, Fe and Co too low in energy beside many of their compounds, so one that has been made can seem unstable, most of all where that element is among its competing phases.", "In our tests r²SCAN made most magnetic metals' net moments too large, a few by over half. A weak moment can be several times too large, and even a large one may not be real.", "r²SCAN's large moments on Mn made several metals' volumes over 5% too large in our tests."], "caution": "Some of these results are doubtful; see the notes after them.", "structure": {"cell": {"a": 5.938}, "sites": [["Ti", "4a", 0, 0, 0], ["Mn", "4b", 0.5, 0.5, 0.5], ["Mn", "4c", 0.25, 0.25, 0.25], ["Fe", "4d", 0.75, 0.75, 0.75]], "relaxed_in": "r²SCAN", "starting_structure": "a calculated one from the Open Quantum Materials Database"}, "values": {"magnetic_order": "ferrimagnetic", "kind_of_order_is_decided_in_this_method": true, "net_moment_μB_per_formula_unit": 1.99, "magnetisation_T": 0.44, "site_moments_μB": {"Ti": 0.18, "Mn1": 3.43, "Mn2": -2.98, "Fe": 1.34}, "spin_polarisation_at_fermi_level_percent": -69, "list_of_orders": [{"order": "the ground state's order (spins opposed in all of the Mn1–Mn2 pairs at 2.57 Å and none of the Fe–Mn1 pairs at 2.57 Å)", "energy_meV_per_magnetic_atom": -70}, {"order": "spins opposed in 3/4 of the Mn1–Mn2 pairs at 2.57 Å and 1/4 of the Fe–Mn1 pairs at 2.57 Å (2.1 μB on Fe)", "energy_meV_per_magnetic_atom": -28}, {"order": "parallel spins on Mn1, Mn2 and Fe with Ti opposed (2.4 μB on Fe)", "energy_meV_per_magnetic_atom": 0}]}, "ground_state": {"method": "r²SCAN", "program": "dft", "energy_above_hull_meV_per_atom": 92}, "notes_on_the_results": {"notes": ["By their coarse meshes of k-points, the list's energies can be several meV off.", "The polarisation is averaged over about 0.1 eV, and is negative since it favours the minority spin.", "Spins are opposed in all of the Mn1–Mn2 pairs at 2.57 Å and in all of the Fe–Mn2 pairs at 2.97 Å.", "This is the lowest state found from 18 collinear starts. The list's distances and energies, per Mn or Fe atom, are from rougher runs with fewer k-points, on one structure close to the final one. With the two compared states relaxed and with the full k-points, this state lies 11.2 meV per Mn or Fe atom below the state whose large Mn and Fe spins are parallel. The list leaves out further states, from +47 up.", "The majority spin has a gap of 0.14 eV, with the Fermi level within 0.05 eV of its lower edge."]}}